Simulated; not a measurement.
{"formula": "OsTc2O8", "space_group": "P-3m1", "property": "band gap", "method": {"name": "HSE06, without phonons or spin–orbit coupling, but for the values that name the coupling", "program": "dft", "known_error": "In our tests on 13 compounds of Ru, Rh or Os without moments, to which it gave under 2.3 eV, HSE06's gap was always wider than the measured one, by 0.35 eV on average."}, "notes": ["The change that spin–orbit coupling makes to the gap is from HSE06 made self-consistent with it."], "structure": {"cell": {"a": 5.671, "c": 5.562}, "sites": [["Os", "1a", 0, 0, 0], ["Tc", "2d", "1/3", "2/3", 0.299], ["O", "2d", "1/3", "2/3", 0.6053], ["O", "6i", 0.1639, 0.8361, 0.1976]], "relaxed_in": "r²SCAN+rVV10", "starting_structure": "a calculated one from the Alexandria database"}, "values": {"band_gap_eV": 0.57, "gap_type": "direct", "valence_top_at": "L", "conduction_bottom_at": "L", "least_direct_gap_eV": 0.57, "band_gap_with_spin_orbit_eV": 0.51, "least_direct_gap_with_spin_orbit_eV": 0.51}, "ground_state": {"method": "r²SCAN+rVV10", "program": "dft", "energy_above_hull_meV_per_atom": 92, "band_gap_eV": 0.31, "band_gap_with_spin_orbit_eV": 0.29, "magnetic_order": "none"}, "notes_on_the_results": {"notes": ["The coupling changes the ground state's gap by at most a third, and on average narrows its direct gaps by under a third of the least one, so the bands are taken not to be inverted by it."]}, "run_times": {"this_property": ["HSE06 single point with band energies (11 atoms, 5×5×5 k-mesh, bands at 7 k-points): 37 s on 16 vCPUs (Intel Xeon).", "HSE06 single point (11 atoms, 5×5×5 k-mesh): 10 s on 16 vCPUs (AMD EPYC).", "HSE06+SOC single point with band energies, 2 runs (11 atoms, 5×5×5 k-mesh): 4.0 min (bands at 1 k-point) and 5.1 min (bands at 7 k-points) on 16 vCPUs (Intel Xeon).", "Together these used 2.6 vCPU-hours."]}}